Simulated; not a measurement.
{"formula": "LaCuOS", "space_group": "P4/nmm", "property": "electronic permittivity and Born charges", "method": {"name": "HSE06 perturbation theory, with the ions held, on the structure from r²SCAN", "program": "dft", "known_error": "In our tests of HSE06 on 19 crystals without moments, the electronic permittivity was typically 2% from the measured one, and at worst 35% too low."}, "notes": ["The indices and the reflectance, at normal incidence, hold well below the gap and above the vibrations, and the polarisability is by Clausius and Mossotti's relation. A single permittivity is a mean over directions, and the single index and the reflectance follow from the mean electronic permittivity. The principal indices are listed lowest first, and the birefringence is their spread.", "Tensors have x along a and y in the plane of a and b, and a Born tensor is that of the atom at its site's listed position, with a row for each direction of the field.", "The structure's stability wasn't tested in HSE06.", "The remaining notes are on the crystal's structure and ground state.", "r²SCAN puts Cu's and Ag's filled d levels too high, so such a compound's gap is typically 0.6 to 1.1 eV too narrow, and can close."], "structure": {"origin_choice": 2, "cell": {"a": 3.98, "c": 8.535}, "sites": [["La", "2c", 0.25, 0.25, 0.3515], ["Cu", "2a", 0.75, 0.25, 0], ["O", "2b", 0.75, 0.25, 0.5], ["S", "2c", 0.25, 0.25, 0.8418]], "relaxed_in": "r²SCAN", "starting_structure": "a measured one from the Crystallography Open Database"}, "values": {"electronic_permittivity": 5.99, "refractive_index": 2.45, "principal_refractive_indices": [2.336, 2.5, 2.5], "birefringence": 0.164, "reflectance_below_the_gap": 0.176, "electronic_polarisability_Å3_per_formula_unit": 10.1, "electronic_permittivity_tensor": [[6.25, 0, 0], [0, 6.25, 0], [0, 0, 5.46]], "born_charges_e": [{"site": "La", "mean": 4.52, "tensor": [[4.49, 0, 0], [0, 4.49, 0], [0, 0, 4.6]]}, {"site": "Cu", "mean": 0.77, "tensor": [[0.98, 0, 0], [0, 0.98, 0], [0, 0, 0.36]]}, {"site": "O", "mean": -3.06, "tensor": [[-2.99, 0, 0], [0, -2.99, 0], [0, 0, -3.19]]}, {"site": "S", "mean": -2.24, "tensor": [[-2.48, 0, 0], [0, -2.48, 0], [0, 0, -1.77]]}]}, "ground_state": {"method": "r²SCAN", "program": "dft", "energy_above_hull_meV_per_atom": 0, "magnetic_order": "none"}, "run_times": {"this_property": ["HSE06 single point (8 atoms, 32 k-points): 11 s on 16 vCPUs (AMD EPYC).", "HSE06 DFPT permittivity and Born charges with their ground state (8 atoms, 32 k-points, 128-point k-mesh for the field's response in a reduced basis, 18-point k-mesh for the exact exchange in that response): 3.2 min on 32 vCPUs (AMD EPYC).", "Together these used 1.7 vCPU-hours."]}}